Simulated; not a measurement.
{"formula": "KCu2(SO4)2(OH)2", "space_group": "C2/m", "property": "a calculation that gave no result", "of": {"calculation": "the phonons' Boltzmann equation", "settings": {"functional": "r2SCAN", "temperature": 300, "grain": 100}}, "method": {"name": "the phonons' Boltzmann equation, for the crystal as relaxed in r²SCAN", "program": "dft"}, "notes": ["The remaining notes are on the crystal's structure and ground state.", "r²SCAN can choose the wrong magnetic order, or give one to a crystal that really has none."], "caution": "The crystal's structure or ground state is in some doubt; see the notes after the results.", "structure": {"cell": {"a": 9.189, "b": 6.198, "c": 7.855, "beta": 119.87}, "sites": [["K", "2a", 0, 0, 0], ["Cu", "4f", 0.25, 0.25, 0.5], ["H", "4i", 0.2057, 0, 0.6951], ["S", "4i", 0.425, 0, 0.2125], ["O", "4i", 0.1683, 0, 0.5552], ["O", "4i", 0.3182, 0, 0.0008], ["O", "4i", 0.3271, 0, 0.3138], ["O", "8j", 0.0343, 0.3013, 0.2696]], "relaxed_in": "r²SCAN", "starting_structure": "a calculated one from the Materials Project"}, "ground_state": {"method": "r²SCAN", "program": "dft", "energy_above_hull_meV_per_atom": 33, "magnetic_order": "antiferromagnetic"}, "notes_on_the_results": {"notes": ["The conductivity isn't settled, since in 2 of the first 2 pairs of displaced supercells the electrons settled with other magnetic moments than the crystal's at rest.", "The remaining notes are on the crystal's structure and ground state.", "In its magnetic order, a distortion strains the crystal by up to 2.1% and shifts atoms by up to 0.08 Å, which is averaged out in the structure that is given.", "Without a U, the gap in r²SCAN of a compound with moments on an open d shell can be several times too narrow."]}, "run_times": {"this_calculation": ["Drawing of randomly displaced supercells: 2 s on 4 vCPUs (AMD EPYC).", "r²SCAN single point, 4 runs (spin-polarised): from 53 s (102 atoms, 2×2×2 k-mesh) to 3.5 min (170 atoms, 6 k-points) on 16 vCPUs (AMD EPYC), summing to 8.9 min.", "Together these used 2.4 vCPU-hours."]}}